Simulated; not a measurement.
{"layers_of": "CH", "formula": "CH", "series": "Only the coverage changes.", "face": "Ni(111)", "about": "Part of a network of reactions for the thermal atomic layer deposition of Ni on itself. The slab was cut from the crystal at rev-vdW-DF2's lattice (a = 3.497 Å), and is 6.1 Å thick, with its lowest 50% of atoms held. It's a magnet in rev-vdW-DF2, with up to 0.7 μB on an atom, and the learned potentials that proposed its structures take no spin. In rev-vdW-DF2's tests of this slab with Cl, CO and an adatom, a finer k-mesh than the energies' moved an energy of adsorption by up to 0.01 eV (0.8%), a wider cell (where the site was the same) by 0.007 eV (0.4%), and more held layers by 0.01 eV (0.6%), where the percentages are of those energies' mean size. r²SCAN+rVV10 makes the clean slab a stronger magnet than rev-vdW-DF2 does (0.81 μB an atom against 0.65), and can stand apart on it: counted from CH₄ and H₂, it puts a C atom 0.48 eV higher, against at most 0.13 on the pure metals without spin.", "method": "Plane-wave PAW DFT in our DFT code. rev-vdW-DF2 made the structures and vibrations, from starts that learned potentials proposed, and r²SCAN+rVV10, optB88-vdW and RPBE are single points on those structures. optB88-vdW is close kin to rev-vdW-DF2, so their agreement shows little. RPBE has no dispersion, so it binds large fragments too weakly, to the slab and to each other. A star marks what is adsorbed. Energies are electronic, with no zero-point energy unless they say so. PET-MAD ran with D3 dispersion. The slab is Ni64, with its lowest 32 atoms held, in a cell of 0.85 nm² by 22.5 Å, with a dipole correction. Its k-mesh is 2×2 shifted for structures and 3×3 shifted for energies, which are extrapolated from a Gaussian smearing of 0.2 eV. Each energy had a search for lower electronic states. rev-vdW-DF2's also tested for a magnet, and the other methods have spin only where it found one. Each layer is the lowest that was found with every copy whole and touching the slab, and with no atom of the slab over about 1.8 Å from its site. It has to repeat with the cell, so an order that doesn't fit is missed. Copies may not come within bonding distance, of about 1.25 single bonds, except by metal, Si or B atoms, or as bare P. Nothing here tests a layer against breaking up, or against a compound of the film.", "known_errors": ["Against 9 binding energies of H, O and small molecules on Ru, Rh and Ir, derived from measurements, the mean absolute error was 0.33 eV (29% of the mean size) in rev-vdW-DF2, 0.49 (43%) in r²SCAN+rVV10, 0.33 (29%) in optB88-vdW and 0.29 (25%) in RPBE. In rev-vdW-DF2, all of them were too strong. RPBE's error is mostly that of NH₃ and two alkanes, which it binds too weakly or not at all. In rev-vdW-DF2, 7 differences between them of over 0.2 eV (0.61 on average) were 25% off, and 100% had the right sign. So rev-vdW-DF2 missed our pass mark (0.2 eV and 25%, with differences under 50% off and 85% right in sign). Trends between faces are barely tested. No measured case had a halogen, a precursor or a large ligand, or was on Mo or a compound.", "Against the 7 densest layers seen in vacuum on Ru and Rh, the mean absolute error was 0.10 of a layer (17% of the mean size) in rev-vdW-DF2, 0.14 (23%) in r²SCAN+rVV10, 0.10 (17%) in optB88-vdW and 0.08 (14%) in RPBE. Ours end where one more molecule binds by under 30 kT, partly at assumed temperatures, and Cl's and Br's were 56% and 31% too dense in rev-vdW-DF2, though slow sticking may limit the measured ones. Against 2 measured falls of binding with coverage on Ru, the mean absolute error was 0.18 eV (41% of the mean size) in rev-vdW-DF2, 0.15 (34%) in r²SCAN+rVV10, 0.18 (40%) in optB88-vdW and 0.07 (16%) in RPBE. So rev-vdW-DF2 met our pass mark (20% in the layers, and 0.2 eV and 50% in the falls). No measured case was of a large ligand, or on Mo or a compound.", "For 42 random fragments and faces, a search twice as long from another seed differed by 0.010 eV a copy on average over 216 counts (4% of their mean change with coverage), and 0.24 at worst, where no atom of the slab had moved by over 0.8 Å. Where one had, it was 0.037 eV a copy on average over 69 counts (11% of their mean change with coverage), and 0.23 at worst.", "In 54 random cases with no spin in the narrower cells, VASP's r²SCAN+rVV10 gave the changes in a copy's mean energy with coverage within 0.011 eV of this program's on average (2.4% of their mean size), and 0.05 eV at worst."], "search": "At each count the learned potential PET-MAD began 64 to 96 relaxations, of ordered and random arrangements and of changes to the lowest. Another learned potential also ranked the lowest, with short anneals. DFT relaxed up to 4 of each count, and a lower one may exist.", "reaction": "CH4(g) → CH* + 1.5 H2(g)", "how_to_read": "A further copy's energy is the mean for those added since the row before. Structures have z from the clean slab's highest atom. Distances between copies leave out H. Only the last listed copy vibrates, with everything else still, and it needn't be a typical one.", "clean_face_in_rev-vdW-DF2": {"sides_Å": [[9.89, 0.0], [-4.95, 8.57]], "repeats_of_its_smallest_cell": 16, "work_function_eV": 5.33, "highest_atoms_Å": "Ni 1.24 0.71 -2.00; Ni 0.00 2.85 -2.00; Ni -1.23 5.00 -2.00; Ni -2.47 7.14 -2.00; Ni 3.71 0.71 -2.00; Ni 2.48 2.85 -2.00; Ni 1.24 4.99 -2.00; Ni 0.00 7.14 -2.00; Ni 6.18 0.71 -2.00; Ni 4.95 2.85 -2.00; Ni 3.71 4.99 -2.00; Ni 2.48 7.14 -2.00; Ni 8.66 0.71 -2.00; Ni 7.42 2.85 -2.00; Ni 6.18 4.99 -2.00; Ni 4.95 7.14 -2.00; Ni 0.00 0.00 0.00; Ni -1.23 2.14 0.00; Ni -2.47 4.28 0.00; Ni -3.71 6.42 0.00; Ni 2.47 0.00 0.00; Ni 1.24 2.14 0.00; Ni 0.00 4.28 0.00; Ni -1.23 6.42 0.00; Ni 4.95 0.00 0.00; Ni 3.71 2.14 0.00; Ni 2.47 4.28 0.00; Ni 1.24 6.42 0.00; Ni 7.42 0.00 0.00; Ni 6.18 2.14 0.00; Ni 4.95 4.28 0.00; Ni 3.71 6.42 0.00"}, "layers": [{"copies": 1, "per_nm²": 1.2, "each_further_copy_eV": {"rev-vdW-DF2": 1.0, "r²SCAN+rVV10": 1.22, "optB88-vdW": 1.03, "RPBE": 1.43, "range": "0.43 eV, 37% of their mean size (0.22 eV without RPBE)", "signs": "agree"}, "in_rev-vdW-DF2": {"copies_by_their_bonds": {"C to 3 Ni": 1}, "bonds_to_the_slab_Å": {"C–Ni": "1.83 to 1.84"}, "mean_bader_charge_e": -0.39, "work_function_eV": 5.15, "moment_of_the_cell_μB": {"clean": 41.45, "with_it": 39.81}, "largest_move_of_a_slab_atom_Å": 0.09, "the_last_copy's_wavenumbers_cm-1": "416 419 616 655 662 2982", "structure_Å": "C 2.47 5.71 1.22; H 2.47 5.71 2.32"}}, {"copies": 4, "per_nm²": 4.7, "each_further_copy_eV": {"rev-vdW-DF2": 0.97, "r²SCAN+rVV10": 1.16, "optB88-vdW": 1.01, "RPBE": 1.44, "range": "0.47 eV, 41% of their mean size (0.19 eV without RPBE)", "signs": "agree"}, "mean_of_all_copies_eV": {"rev-vdW-DF2": 0.98, "r²SCAN+rVV10": 1.18, "optB88-vdW": 1.02, "RPBE": 1.44}, "in_rev-vdW-DF2": {"copies_by_their_bonds": {"C to 3 Ni": 4}, "bonds_to_the_slab_Å": {"C–Ni": "1.83 to 1.84"}, "to_the_nearest_other_copy_Å": "4.94", "mean_bader_charge_e": -0.41, "work_function_eV": 4.64, "moment_of_the_cell_μB": {"clean": 41.45, "with_it": 34.12}, "largest_move_of_a_slab_atom_Å": 0.08, "the_last_copy's_wavenumbers_cm-1": "418 422 613 668 673 2970", "structure_Å": "C 6.19 4.99 1.20; H 6.20 4.99 2.31; C 1.25 4.99 1.20; H 1.26 4.99 2.31; C 3.72 0.71 1.20; H 3.72 0.71 2.31; C 8.67 0.71 1.20; H 8.67 0.71 2.31"}}, {"copies": 6, "per_nm²": 7.1, "each_further_copy_eV": {"rev-vdW-DF2": 1.2, "r²SCAN+rVV10": 1.26, "optB88-vdW": 1.25, "RPBE": 1.68, "range": "0.48 eV, 36% of their mean size (0.06 eV without RPBE)", "signs": "agree"}, "mean_of_all_copies_eV": {"rev-vdW-DF2": 1.05, "r²SCAN+rVV10": 1.21, "optB88-vdW": 1.09, "RPBE": 1.52}, "in_rev-vdW-DF2": {"copies_by_their_bonds": {"C to 3 Ni": 6}, "bonds_to_the_slab_Å": {"C–Ni": "1.82 to 1.86"}, "to_the_nearest_other_copy_Å": "2.98 to 3.67", "mean_bader_charge_e": -0.39, "work_function_eV": 4.31, "moment_of_the_cell_μB": {"clean": 41.45, "with_it": 31.37}, "largest_move_of_a_slab_atom_Å": 0.17, "the_last_copy's_wavenumbers_cm-1": "419 438 629 674 712 2973", "structure_Å": "C 0.01 5.67 1.23; H 0.01 5.68 2.33; C 6.29 5.02 1.24; H 6.37 5.06 2.34; C 1.35 0.74 1.23; H 1.41 0.78 2.33; C 6.11 0.76 1.23; H 6.03 0.82 2.33; C 3.72 7.78 1.28; H 3.73 7.69 2.38; C 3.66 3.56 1.26; H 3.60 3.52 2.36"}}, {"copies": 8, "per_nm²": 9.4, "each_further_copy_eV": {"rev-vdW-DF2": 1.31, "r²SCAN+rVV10": 1.37, "optB88-vdW": 1.38, "RPBE": 1.83, "range": "0.52 eV, 35% of their mean size (0.07 eV without RPBE)", "signs": "agree"}, "mean_of_all_copies_eV": {"rev-vdW-DF2": 1.12, "r²SCAN+rVV10": 1.25, "optB88-vdW": 1.16, "RPBE": 1.6}, "in_rev-vdW-DF2": {"copies_by_their_bonds": {"C to 3 Ni": 8}, "bonds_to_the_slab_Å": {"C–Ni": "1.82 to 1.84"}, "to_the_nearest_other_copy_Å": "2.92", "mean_bader_charge_e": -0.38, "work_function_eV": 4.04, "moment_of_the_cell_μB": {"clean": 41.45, "with_it": 29.95}, "largest_move_of_a_slab_atom_Å": 0.15, "the_last_copy's_wavenumbers_cm-1": "432 435 639 724 750 2972", "structure_Å": "C 1.25 5.06 1.26; H 1.24 5.17 2.36; C 6.19 5.06 1.26; H 6.19 5.17 2.36; C 1.25 0.78 1.26; H 1.24 0.88 2.36; C 6.19 0.78 1.26; H 6.19 0.88 2.36; C -1.22 3.51 1.27; H -1.22 3.42 2.37; C 3.72 3.51 1.27; H 3.73 3.42 2.37; C 3.72 7.79 1.27; H 3.73 7.70 2.37; C -1.22 7.79 1.27; H -1.22 7.70 2.37"}}, {"copies": 9, "per_nm²": 10.6, "each_further_copy_eV": {"rev-vdW-DF2": 2.05, "r²SCAN+rVV10": 2.24, "optB88-vdW": 2.13, "RPBE": 2.65, "range": "0.60 eV, 26% of their mean size (0.19 eV without RPBE)", "signs": "agree"}, "mean_of_all_copies_eV": {"rev-vdW-DF2": 1.22, "r²SCAN+rVV10": 1.36, "optB88-vdW": 1.27, "RPBE": 1.71}, "in_rev-vdW-DF2": {"copies_by_their_bonds": {"C to 3 Ni": 9}, "bonds_to_the_slab_Å": {"C–Ni": "1.81 to 1.89"}, "to_the_nearest_other_copy_Å": "2.54 to 2.89", "mean_bader_charge_e": -0.36, "work_function_eV": 3.92, "moment_of_the_cell_μB": {"clean": 41.45, "with_it": 29.73}, "largest_move_of_a_slab_atom_Å": 0.33, "the_last_copy's_wavenumbers_cm-1": "429 447 642 745 768 2970", "structure_Å": "C -1.42 3.41 1.28; H -1.48 3.28 2.37; C 3.69 7.75 1.26; H 3.71 7.67 2.36; C 0.12 5.83 1.31; H 0.25 5.95 2.40; C 6.21 0.79 1.27; H 6.21 0.89 2.36; C 1.29 3.45 1.34; H 1.35 3.36 2.44; C 1.21 0.66 1.27; H 1.21 0.66 2.37; C 3.83 3.53 1.27; H 3.85 3.41 2.36; C -1.28 7.98 1.29; H -1.27 8.02 2.39; C 6.18 5.09 1.25; H 6.18 5.17 2.34"}}, {"copies": 10, "per_nm²": 11.8, "each_further_copy_eV": {"rev-vdW-DF2": 2.08, "r²SCAN+rVV10": 2.21, "optB88-vdW": 2.16, "RPBE": 2.69, "range": "0.61 eV, 27% of their mean size (0.13 eV without RPBE)", "signs": "agree"}, "mean_of_all_copies_eV": {"rev-vdW-DF2": 1.31, "r²SCAN+rVV10": 1.44, "optB88-vdW": 1.36, "RPBE": 1.81}, "in_rev-vdW-DF2": {"copies_by_their_bonds": {"C to 3 Ni": 10}, "bonds_to_the_slab_Å": {"C–Ni": "1.81 to 1.88"}, "to_the_nearest_other_copy_Å": "2.51 to 2.88", "mean_bader_charge_e": -0.35, "work_function_eV": 3.81, "moment_of_the_cell_μB": {"clean": 41.45, "with_it": 29.34}, "largest_move_of_a_slab_atom_Å": 0.36, "the_last_copy's_wavenumbers_cm-1": "409 480 654 759 821 2980", "structure_Å": "C 3.94 3.38 1.27; H 4.01 3.25 2.36; C -1.45 3.38 1.27; H -1.52 3.24 2.36; C 6.19 5.11 1.24; H 6.18 5.19 2.34; C 6.19 0.78 1.26; H 6.19 0.86 2.36; C -0.03 5.78 1.35; H -0.01 5.86 2.45; C 2.52 5.79 1.35; H 2.50 5.86 2.45; C 1.24 0.68 1.24; H 1.24 0.67 2.34; C 3.77 7.96 1.27; H 3.77 8.00 2.37; C 1.25 3.39 1.39; H 1.25 3.26 2.48; C -1.28 7.96 1.27; H -1.27 8.00 2.37"}}, {"copies": 12, "per_nm²": 14.2, "each_further_copy_eV": {"rev-vdW-DF2": 2.21, "r²SCAN+rVV10": 2.35, "optB88-vdW": 2.32, "RPBE": 2.86, "range": "0.65 eV, 27% of their mean size (0.14 eV without RPBE)", "signs": "agree"}, "mean_of_all_copies_eV": {"rev-vdW-DF2": 1.46, "r²SCAN+rVV10": 1.59, "optB88-vdW": 1.52, "RPBE": 1.99}, "in_rev-vdW-DF2": {"copies_by_their_bonds": {"C to 3 Ni": 12}, "bonds_to_the_slab_Å": {"C–Ni": "1.82 to 1.87"}, "to_the_nearest_other_copy_Å": "2.34 to 2.64", "mean_bader_charge_e": -0.33, "work_function_eV": 3.61, "moment_of_the_cell_μB": {"clean": 41.45, "with_it": 29.27}, "largest_move_of_a_slab_atom_Å": 0.31, "the_last_copy's_wavenumbers_cm-1": "448 488 659 816 829 2982", "structure_Å": "C -1.07 3.41 1.28; H -1.03 3.34 2.38; C 4.96 6.96 1.28; H 4.96 6.86 2.38; C 2.49 2.93 1.25; H 2.51 2.96 2.35; C -1.33 7.93 1.34; H -1.40 7.98 2.44; C 1.39 7.92 1.33; H 1.46 7.98 2.43; C 4.90 1.54 1.31; H 4.85 1.60 2.41; C -2.57 5.75 1.35; H -2.68 5.81 2.45; C 6.04 3.59 1.29; H 5.86 3.66 2.37; C 0.07 5.60 1.36; H 0.06 5.53 2.45; C 2.69 5.59 1.26; H 2.76 5.53 2.35; C 1.34 0.72 1.32; H 1.43 0.74 2.41; C 8.53 0.79 1.28; H 8.46 0.86 2.37"}}, {"copies": 13, "per_nm²": 15.3, "each_further_copy_eV": {"rev-vdW-DF2": 2.55, "r²SCAN+rVV10": 2.7, "optB88-vdW": 2.69, "RPBE": 3.27, "range": "0.72 eV, 26% of their mean size (0.15 eV without RPBE)", "signs": "agree"}, "mean_of_all_copies_eV": {"rev-vdW-DF2": 1.54, "r²SCAN+rVV10": 1.68, "optB88-vdW": 1.61, "RPBE": 2.08}, "in_rev-vdW-DF2": {"copies_by_their_bonds": {"C to 3 Ni": 13}, "bonds_to_the_slab_Å": {"C–Ni": "1.82 to 1.86"}, "to_the_nearest_other_copy_Å": "2.38 to 2.62", "mean_bader_charge_e": -0.32, "work_function_eV": 3.49, "moment_of_the_cell_μB": {"clean": 41.45, "with_it": 28.77}, "largest_move_of_a_slab_atom_Å": 0.36, "the_last_copy's_wavenumbers_cm-1": "502 510 649 828 881 2988", "structure_Å": "C 1.20 3.54 1.31; H 1.19 3.53 2.40; C 4.95 5.71 1.36; H 4.95 5.71 2.46; C 2.34 5.76 1.29; H 2.27 5.79 2.39; C 6.34 0.80 1.29; H 6.46 0.86 2.38; C 0.01 1.48 1.31; H 0.01 1.48 2.40; C -3.58 7.94 1.29; H -3.52 7.99 2.39; C -1.18 3.54 1.31; H -1.18 3.54 2.40; C 0.01 6.96 1.29; H 0.01 6.83 2.38; C 3.60 7.94 1.29; H 3.54 7.99 2.39; C -2.33 5.76 1.29; H -2.25 5.79 2.39; C 6.21 3.42 1.29; H 6.23 3.34 2.39; C 3.57 0.80 1.29; H 3.45 0.86 2.38; C 3.70 3.41 1.30; H 3.68 3.33 2.39"}}, {"copies": 14, "per_nm²": 16.5, "each_further_copy_eV": {"rev-vdW-DF2": 2.85, "r²SCAN+rVV10": 2.93, "optB88-vdW": 3.04, "RPBE": 3.62, "range": "0.77 eV, 25% of their mean size (0.19 eV without RPBE)", "signs": "agree"}, "mean_of_all_copies_eV": {"rev-vdW-DF2": 1.64, "r²SCAN+rVV10": 1.77, "optB88-vdW": 1.71, "RPBE": 2.19}, "in_rev-vdW-DF2": {"copies_by_their_bonds": {"C to 3 Ni": 14}, "bonds_to_the_slab_Å": {"C–Ni": "1.81 to 1.86"}, "to_the_nearest_other_copy_Å": "2.31 to 2.68", "mean_bader_charge_e": -0.31, "work_function_eV": 3.31, "moment_of_the_cell_μB": {"clean": 41.45, "with_it": 28.32}, "largest_move_of_a_slab_atom_Å": 0.24, "the_last_copy's_wavenumbers_cm-1": "535 542 644 869 896 2986", "structure_Å": "C 2.50 1.41 1.31; H 2.51 1.41 2.41; C 3.87 3.66 1.27; H 3.93 3.69 2.37; C -3.70 7.67 1.27; H -3.70 7.60 2.37; C 7.34 1.51 1.31; H 7.34 1.53 2.40; C 3.75 7.74 1.31; H 3.76 7.72 2.40; C -1.39 3.66 1.27; H -1.45 3.69 2.37; C 2.59 5.74 1.31; H 2.61 5.73 2.40; C 1.24 3.59 1.31; H 1.24 3.60 2.41; C 1.24 7.85 1.39; H 1.24 7.85 2.49; C -0.11 5.74 1.31; H -0.13 5.73 2.40; C -1.26 7.74 1.31; H -1.28 7.72 2.41; C 5.03 1.51 1.31; H 5.04 1.53 2.41; C 6.19 4.99 1.19; H 6.19 4.99 2.29; C -0.01 1.41 1.31; H -0.02 1.41 2.41"}}, {"copies": 16, "per_nm²": 18.9, "each_further_copy_eV": {"rev-vdW-DF2": 2.99, "r²SCAN+rVV10": 3.08, "optB88-vdW": 3.17, "RPBE": 3.77, "range": "0.78 eV, 24% of their mean size (0.18 eV without RPBE)", "signs": "agree"}, "mean_of_all_copies_eV": {"rev-vdW-DF2": 1.8, "r²SCAN+rVV10": 1.93, "optB88-vdW": 1.89, "RPBE": 2.39}, "in_rev-vdW-DF2": {"copies_by_their_bonds": {"C to 3 Ni": 16}, "bonds_to_the_slab_Å": {"C–Ni": "1.83"}, "to_the_nearest_other_copy_Å": "2.47", "mean_bader_charge_e": -0.29, "work_function_eV": 2.94, "moment_of_the_cell_μB": {"clean": 41.45, "with_it": 27.53}, "largest_move_of_a_slab_atom_Å": 0.13, "the_last_copy's_wavenumbers_cm-1": "552 552 653 912 914 2989", "structure_Å": "C -2.47 5.71 1.28; H -2.47 5.71 2.38; C -1.23 7.85 1.28; H -1.23 7.85 2.38; C 3.72 7.85 1.28; H 3.72 7.85 2.37; C 0.01 1.42 1.28; H 0.01 1.42 2.38; C 6.19 3.57 1.28; H 6.19 3.57 2.38; C 4.95 1.42 1.28; H 4.95 1.42 2.38; C 2.48 5.71 1.28; H 2.48 5.71 2.38; C 1.24 3.57 1.28; H 1.24 3.57 2.38; C 0.01 5.71 1.28; H 0.01 5.71 2.38; C 7.42 1.42 1.28; H 7.42 1.42 2.38; C -1.23 3.57 1.28; H -1.23 3.57 2.38; C 1.24 7.85 1.28; H 1.24 7.85 2.38; C 3.72 3.57 1.28; H 3.72 3.57 2.38; C 2.48 1.42 1.28; H 2.48 1.42 2.38; C 4.95 5.71 1.28; H 4.95 5.71 2.37; C -3.70 7.85 1.28; H -3.70 7.85 2.37"}}], "denser_layers": "With 17 copies PET-MAD's relaxations left no such layer: two copies came within bonding distance (32 starts). DFT didn't try that count. So the last row is where the search ended, and a real layer may saturate before or after it.", "whether_the_methods_agree_on_further_copies": {"margin_eV": 0.05, "on_each_member's_sign": {"agree": 10, "disagree": 0}, "on_each_pair's_order": {"agree": 42, "disagree": 0, "too_close_to_tell": 3}}, "doubts": ["Some of these results are doubtful; see the notes after them."], "notes_on_the_results": {"doubts": ["The layer of 4 changes the cell's moment by -7.3 μB in rev-vdW-DF2, but by -9.5 in r²SCAN+rVV10, so their magnetic states may differ.", "The layer of 14 changes the cell's moment by -13.1 μB in rev-vdW-DF2, but by -15.5 in r²SCAN+rVV10, so their magnetic states may differ.", "The layer of 16 changes the cell's moment by -13.9 μB in rev-vdW-DF2, but by -16.8 in r²SCAN+rVV10, so their magnetic states may differ."]}, "run_times": ["a search for a fragment's layers with the learned potential PET-MAD (104 atoms): 3,086 s on 16 vCPUs (Intel Xeon).", "anneals by molecular dynamics, and relaxations with a learned potential, and not DFT, 10 runs (66 to 96 atoms): 100 to 148 s each on one shared H100.", "relaxations with a learned potential, and not DFT, 10 runs (66 to 96 atoms): 1 s each on one shared H100.", "rev-vdW-DF2 relaxation of a slab in our DFT code, 38 runs (64 to 96 atoms): 78 to 354 s each on 16 vCPUs (AMD EPYC, Intel Xeon).", "rev-vdW-DF2 single point on a slab in our DFT code, with a search for lower electronic states, 12 runs (64 to 96 atoms): 135 to 544 s each on 16 vCPUs (AMD EPYC, Intel Xeon).", "r²SCAN+rVV10 single point on a slab in our DFT code, with a search for lower electronic states, 11 runs (64 to 96 atoms): 366 to 2,745 s each on 16 vCPUs (AMD EPYC, Intel Xeon).", "optB88-vdW single point on a slab in our DFT code, with a search for lower electronic states, 11 runs (64 to 96 atoms): 141 to 1,060 s each on 16 vCPUs (AMD EPYC, Intel Xeon).", "RPBE single point on a slab in our DFT code, with a search for lower electronic states, 11 runs (64 to 96 atoms): 114 to 404 s each on 16 vCPUs (AMD EPYC, Intel Xeon).", "rev-vdW-DF2 force constants of an adsorbate by finite differences in our DFT code, 10 runs (66 to 96 atoms): 195 to 550 s each on 16 vCPUs (AMD EPYC, Intel Xeon)."]}